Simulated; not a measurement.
{"formula": "CoNi", "space_group": "C2/m", "property": "relaxed structure and formation energy", "method": {"name": "r²SCAN", "program": "dft", "known_error": "On magnetic metals in our tests, it missed measured formation enthalpies by 0.08 eV per atom and volumes by 2% on average. Its competing phases and elements may have used any of our builds. Put on one zero, their energies agreed within 0.13 meV per atom in nine of ten, but about one magnetic run in fifty ended in another state."}, "notes": ["A learned potential took the relaxation's first steps, and DFT finished it. No distortion of lower symmetry was looked for, except any that an order of spins or orbitals brings, so the crystal may be unstable against one.", "The hull is built from a list of measured and predicted phases of these elements, in the same method. Most of those were relaxed by a learned potential and then loosely by DFT, which in a few left the potential's cell as it was.", "In our tests the cohesive energies of 22 transition metals missed by 0.4 eV per atom on average, and a compound carries its elements' errors in proportion.", "The states at the Fermi level are averaged over about 0.1 eV.", "The formation energy is relative to ferromagnetic fcc Co (lower in r²SCAN than its usual form) and ferromagnetic fcc Ni.", "r²SCAN puts the magnetic metals Cr, Fe and Co too low in energy beside many of their compounds, so one that has been made can seem unstable, most of all where that element is among its competing phases. In our tests, the formation energies of CoSb, Co₂P, Zr₂Co, HfCo₂, FeGe, FeSi and Cr₃Si lay about 0.1 to 0.2 eV per atom above measured ones, but those of Pt's alloys with Cr or Fe (CrPt₃, FePt, FePt₃ and Fe₃Pt) lay about as far below.", "r²SCAN can give a metal moments that are too large, or that the real one lacks, and can choose the wrong order."], "structure": {"cell": {"a": 9.107, "b": 2.441, "c": 4.335, "beta": 118.25}, "sites": [["Co", "4i", 0.1239, 0, 0.2855], ["Ni", "4i", 0.3758, 0, 0.2137]], "relaxed_in": "r²SCAN", "before_relaxation": {"source": "a calculated one from the Alexandria database", "space_group": "C2/m", "cell": {"a": 9.172, "b": 2.485, "c": 4.339, "beta": 118.17}, "sites": [["Co", "4i", 0.1255, 0, 0.291], ["Ni", "4i", 0.3762, 0, 0.2095]]}}, "values": {"formation_energy_eV_per_atom": 0.01, "energy_above_hull_meV_per_atom": 34, "cohesive_energy_eV_per_atom": 4.68, "band_gap_eV": 0.0, "states_at_fermi_level_per_eV_per_atom": 0.84, "unenhanced_sommerfeld_coefficient_mJ_per_K2_per_mol_of_atoms": 1.99, "density_g_per_cm3": 9.2, "volume_Å3_per_atom": 10.61, "magnetic_order": "ferromagnetic", "kind_of_order_is_decided_in_this_method": true, "net_moment_μB_per_formula_unit": 2.59, "dimensions_of_bonding": 3, "is_polar": false, "nearest_neighbours_Å": {"Co–Co": 2.44, "Ni–Ni": 2.44}, "neighbours": {"Co": "5 Co (3 at 2.44 and 2 at 2.49 Å) and 7 Ni (2 at 2.45, 1 at 2.46 and 4 at 2.49 Å) [anticuboctahedron]", "Ni": "5 Ni (3 at 2.44 and 2 at 2.48 Å) and 7 Co (2 at 2.45, 1 at 2.46 and 4 at 2.49 Å) [anticuboctahedron]"}, "lowest_mixture_of_other_formulas": [{"formula": "Co3Ni", "space_group": "P6_3/mmc", "share_of_atoms": 0.609, "formation_energy_eV_per_atom": -0.021, "structure_is_from": "the Materials Project"}, {"formula": "CoNi8", "space_group": "I4/mmm", "share_of_atoms": 0.391, "formation_energy_eV_per_atom": -0.007, "structure_is_from": "Alexandria"}], "energy_above_that_mixture_meV_per_atom": 25}, "measured": ["Measured on CoNi (alloy, Fm-3m): saturation moment per atom 1.235 μB (magnetic induction)."], "notes_on_the_results": {"notes": ["The crystal lies 34 meV per atom above another structure of this formula, one from our own calculations in space group Pmma. That structure has a formation energy of −0.024 eV per atom and 10.6 Å³ per atom, and is listed with 4 atoms in its primitive cell. On its own mesh of k-points, that structure's gap is zero in r²SCAN."]}, "run_times": {"relaxation_and_ground_state": ["The learned potential PET-OMat, first guess at the structure, which DFT may not use (4 atoms): 11 s on 4 vCPUs (AMD EPYC).", "r²SCAN single point, 7 runs (4 atoms): from 8 s (243 k-points, spin-polarised) to 45 s (1,125 k-points, spin-polarised, light settings) on 4 vCPUs (AMD EPYC), summing to 2.5 min.", "r²SCAN single point, 19 runs (8 atoms, spin-polarised): from 7 s to 20 s (both of those: 540 k-points, light settings) on 16 vCPUs (AMD EPYC), summing to 3.9 min.", "r²SCAN relaxation, 6 runs (spin-polarised): from 15 s (4 atoms, 960 k-points, 6 steps) to 41 s (4 atoms, 5,184 k-points, 6 steps) on 16 vCPUs (AMD EPYC), summing to 2.4 min.", "r²SCAN single point with band energies, 2 runs (4 atoms, 5,184 k-points, bands at 667 k-points, spin-polarised): 25 to 26 s each on 16 vCPUs (AMD EPYC).", "Together these used 2.1 vCPU-hours."]}}